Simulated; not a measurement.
{"formula": "Nb11W5", "space_group": "Pm-3m", "property": "barrier to an atom's migration", "of": {"atom": "Nb", "mechanism": "vacancy", "path": "the easiest"}, "method": {"name": "r²SCAN in a supercell, on paths from nudged elastic bands in the learned potential PET-MAD", "program": "The DFT code, with UPET 0.3.1 and ASE 3.30 for the paths", "known_error": ""}, "notes": ["The barrier is the least energy, above the lowest form of one isolated vacancy, at which the hops that were found join into an endless path. The energy to make the vacancy, its binding to other defects, and zero-point motion are left out.", "The supercell has 64 atoms and repeats every 11.3 Å, with the crystal's lattice held. The vacancy is neutral, since the crystal is a metal.", "The potential's own figures and the size corrections come from structures that the learned potential PET-MAD relaxed and DFT didn't. The potential was trained on r²SCAN.", "Only hops between Nb's own sites were tried, though in an alloy a path through another element's may be lower.", "Each energy has its own size correction, for the strain between the defect and its periodic copies, which the potential finds in a cell of 256 atoms.", "An element's sites are numbered in the order in which the structure lists them.", "The search follows a limited number of forms and hops, and can miss a lower path.", "Fixed settings of the search for hops, unless a run says otherwise: BFGS relaxes the defect's forms to 0.015 eV/Å or for 150 steps, whichever comes first. Each hop is first relaxed halfway along, in up to 5 of the roomiest ways past the atoms in between. Only hops that may bear on a barrier, and a few more, get a band, by one of those ways. Another way gets one only if its middle lies below that band's top, so a lower way can be missed. A band starts with 5 to 9 images between its ends, and has springs of 1 eV/Å² and the improved tangent. FIRE moves it to 0.3 eV/Å or for 25 steps, and then, with its top image climbing and looser limits for the others, to 0.04 eV/Å or for 80 steps. A band that passes a resting place is split there. A top image that hasn't settled is then moved on its own, by BFGS. A hop is given up if its ends relax to other places, if over 0.12 eV/Å is left on its top image, or if an atom jumps over 2.2 Å between images. In a larger cell BFGS relaxes each form and saddle to 0.01 eV/Å or for 110 steps, with a saddle kept from moving along its unstable mode, or along its band if none is found. It counts as lost there if its fastest atom's distance to one of its 4 nearest neighbours changes by over 0.3 Å. Any band still running 120 minutes into the search is stopped, and so is any relaxation at 180 minutes.", "Fixed settings of the denser bands in PET-MAD: up to 12 hops that still have no saddle, and may decide the easiest path or the barrier that was asked for, get such bands from two starts, and keep the lower. Those have 7 to 35 images between their ends, whatever number the run has set, and springs of 5 eV/Å². FIRE moves them whole for up to 250 steps, and only then do their top images climb, by BFGS. They are given up 220 minutes into the search, and in this potential the search's other two limits on time are 180 minutes longer than usual.", "Fixed settings of DFT's correction of a hop: it takes up to 10 quasi-Newton steps, which start from the potential's force constants and move no atom over 0.2 Å. They end once the next is predicted to change the energy by under 0.02 eV, or 0.06 after the last that is allowed, and that change is added. A saddle whose first forces reach 0.15 eV/Å (rms) is also tested by a step off it, if any step is left.", "The values leave out spin–orbit coupling."], "structure": {"cell": {"a": 6.508}, "sites": [["Nb", "3c", 0, 0.5, 0.5], ["Nb", "8g", 0.2483, 0.2483, 0.2483], ["W", "1a", 0, 0, 0], ["W", "1b", 0.5, 0.5, 0.5], ["W", "3d", 0.5, 0, 0]], "relaxed_in": "r²SCAN", "starting_structure": "a calculated one from the Open Quantum Materials Database"}, "values": {"barrier_eV": 1.52, "path_crosses_the_crystal": "in all three directions", "hops_calculated_in_DFT": [{"between": "Nb1 and Nb2", "length_Å": 2.82, "direction": "along ⟨111⟩", "saddle_above_the_lowest_form_eV": 1.52}], "energy_above_the_lowest_form_eV": {"Nb1": 0.0, "Nb2": 1.38}, "neighbours_of_the_moving_atom": {"at_the_limiting_saddle": "3 Nb at 2.72 Å and 3 W at 2.80 Å", "nearest_other_atom_there": "Nb at 3.31 Å", "nearest_Nb_there_had_they_not_moved": "2.67 Å", "nearest_Nb_when_it_is_on_its_lattice_site": "9 at 2.82 to 3.28 Å"}, "size_correction_in_the_barrier_eV": 0.01, "by_the_learned_potential_alone": {"barrier_eV": 1.66, "energies_along_the_limiting_hop_without_size_correction_eV": [0.0, 0.36, 0.9, 1.24, 1.46, 1.64, 1.64], "limiting_hop_bows_by_Å": 0.0}}, "ground_state": {"method": "r²SCAN", "program": "dft", "energy_above_hull_meV_per_atom": 18, "magnetic_order": "none"}, "notes_on_the_results": {"notes": ["As the potential relaxes it, without DFT, the vacancy is lowest at Nb1. It is 1.66 eV higher at Nb2.", "On the potential's vacancy and saddle, r²SCAN found forces of 0.17 eV/Å (rms). Relaxing them in r²SCAN moved atoms by up to 0.58 Å. That took 1 step for the vacancy and 7 steps for the saddle.", "Of 3 candidate hops, the potential has a finished band for 1. Those with no finished band include one from Nb2 to Nb2, of 3.23 Å along ⟨100⟩, whose roughly relaxed middle lies at 4.13 eV.", "In the supercell the potential has 1.64 eV for the saddle that limits its own easiest path, and on the same structures, with no atom moved, a second potential, PET-OMat, has 1.38 eV."]}, "run_times": {"this_property": ["The learned potential PET-MAD, relaxations and nudged elastic bands for a vacancy's hops, then single points of the smaller cell in PET-OMat (63 atoms, at least 1 path, minima and saddles relaxed again with 255 atoms): 84 s on 16 vCPUs (Intel Xeon).", "The learned potential PET-MAD, finite-difference Hessian to precondition DFT's steps, 3 runs (63 atoms): 35 to 38 s each on 4 vCPUs (Intel Xeon), summing to 1.8 min.", "r²SCAN single point, 14 runs (63 atoms, 4×4×4 k-mesh): 36 s to 4.6 min each on 16 vCPUs (Intel Xeon), summing to 28 min.", "Together these used 7.9 vCPU-hours."]}}